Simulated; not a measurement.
{"formula": "Cu2ZnF6", "space_group": "Pnnm", "property": "magnetic ground state among collinear orders", "method": {"name": "r²SCAN", "program": "dft", "known_error": "On insulators without a U in our tests, it told rightly whether a magnet has a net moment or is an antiferromagnet in 124 of 135, missed measured ordered moments by 0.4 μB on average, and gave an order to 9 of 22 that really have none. Its competing phases and elements may have used one too. Put on one zero, their energies agreed within 0.13 meV per atom in nine of ten, but about one magnetic run in fifty ended in another state."}, "notes": ["The moments are spins alone, and a site's is that within a sphere whose radius is about 0.4 of its atom's shortest bond.", "A label such as F2 counts that element's sites, in the structure's order."], "caution": "Some of these results are doubtful; see the notes after them.", "values": {"magnetic_order": "antiferromagnetic", "kind_of_order_is_decided_in_this_method": true, "net_moment_μB_per_formula_unit": 0.0, "site_moments_μB": {"Cu": [0.77, -0.77], "F2": [0.06, -0.06]}, "list_of_orders": [{"order": "the ground state's order (spins opposed in all of the Cu–Cu pairs at 3.00 Å and none at 3.81 Å)", "energy_meV_per_magnetic_atom": -5.3}, {"order": "spins opposed in all of the Cu–Cu pairs at 3.00 Å, half at 3.81 Å and none at 4.54 Å", "energy_meV_per_magnetic_atom": -1.1}, {"order": "spins opposed in all of the Cu–Cu pairs at 3.00 Å, half at 3.81 Å and all at 4.54 Å", "energy_meV_per_magnetic_atom": -1.0}, {"order": "parallel spins", "energy_meV_per_magnetic_atom": 0}]}, "structure": {"cell": {"a": 4.548, "b": 5.641, "c": 8.4}, "sites": [["Cu", "4e", 0, 0, 0.1796], ["Zn", "2c", 0, 0.5, 0], ["F", "4g", 0.1918, 0.1602, 0], ["F", "8h", 0.246, 0.1443, 0.332]], "relaxed_in": "r²SCAN", "starting_structure": "a calculated one from the Alexandria database"}, "ground_state": {"method": "r²SCAN", "program": "dft", "energy_above_hull_meV_per_atom": 44}, "notes_on_the_results": {"notes": ["By their coarse meshes of k-points, the list's energies can be several meV off.", "Spins are opposed in all of the Cu–Cu pairs at 3.02 Å and in none at 3.81 Å. The spins form (001) layers 1.2 to 3.0 Å apart, two up and two down.", "This is the lowest state found from 16 collinear starts. The list's distances and energies, per Cu, are from rougher runs with fewer k-points, on the structure relaxed from parallel spins. With the two compared states relaxed and with the full k-points, this state lies 5.8 meV per Cu below parallel spins. The list leaves out further states, from +1.7 up.", "Without a U, the gap in r²SCAN of a compound with moments on an open d shell can be several times too narrow."]}}